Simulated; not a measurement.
{"material": "amorphous SiO₂/largely crystalline HfO₂ with an oxide layer of 50% Dy and 50% Pa", "family": "dipole layers between amorphous silica and largely crystalline hafnia", "design": {"dopant": "Dy", "codopant": "Pa", "share": 50}, "added_cations_1e14_per_cm2": {"Dy": 3.63, "Pa": 3.63}, "method": "Learned potentials made this structure. NEP89 quenched the two films, and PET-MAD relaxed them, and then, with every mass set to 25 u, melted the middle of the stack at 5000 K, held it at 3200 K for 4.5 ps, cooled it to 1400 K in 9 ps and then to 100 K, and relaxed it. r²SCAN in our DFT code at 500 eV (PAW, Γ point, dipole correction) then relaxed it for up to 12 steps, towards 0.12 eV/Å. Atoms tagged 0 stayed where the potentials put them, and those tagged 2 moved as one body. The undoped stacks' and crystalline oxides' values were calculated beforehand in our DFT code, with the same PAW files. A threshold shift is the vacuum step of a blank, which is the same stack with a layer of HfO₂, less this stack's. The learned potential is poor for open 4f shells, so it melted Y in place of Dy, and only the DFT relaxation tells the two apart. There Dy is trivalent, with its 4f electrons held in the core, so their levels are left out of the gap.", "check_against_measurements": "This method missed its check: for six elements, differences between mean shifts were 0.32 V off, where 0.25 was allowed and predicting no change gives 0.44. That supports a large change's direction, and not its size. The other quantities are unchecked. Measured with Dy alone, in other stacks: about −0.25 V from a 1 nm cap, of which an unknown share reached the interface (Van Elshocht et al., Journal of Vacuum Science and Technology B 27, 209, 2009). No measured shift was compared for Pa.", "limits": "There is no silicon channel, gate metal or fixed charge, and the layer was put at the interface by hand. The potentials have no explicit long-range electrostatics. PET-MAD's energies favour large dipoles more than r²SCAN's do, so it probably exaggerates differences between layers. The slab's free faces can set its gap. The melt's height is fixed by an assumed volume for each oxide, which the added thickness mostly repeats.", "note": "This is one small glass. Its step scatters from glass to glass by 0.6 to 1.2 V, depending on the layer, so only the mean of many is a prediction. A state's shares are as our DFT code divides it among the atoms, and another division would give other shares.", "caution": "Some of these results are doubtful; see the notes after them.", "zero_of_the_shifts": "The blank only adds HfO₂ to HfO₂, which should shift nothing, yet its vacuum step lies 0.26 ± 0.05 V from that of the stack with no layer, for an unknown cause. So the zero of these shifts is unsure by about that much, and those from the blank were mostly more negative than the measured ones. This layer's mean shift is negative from the blank and positive from the stack with no layer, so the calculation doesn't show which way it moves a threshold.", "threshold_shift_of_all_cells_V": {"mean": -0.192, "standard_error": 0.068, "cells": 128, "mean_from_the_stack_with_no_layer": 0.073}, "r2SCAN": {"vacuum_step_hafnia_less_silica_eV": -0.79, "slab_gap_eV": 2.916, "highest_filled_state_shares": {"O": 0.93, "Si": 0.01, "Hf": 0.01, "Pa": 0.01, "Dy": 0.03}, "lowest_empty_state_shares": {"O": 0.11, "Si": 0.0, "Hf": 0.01, "Pa": 0.88, "Dy": 0.0}, "threshold_shift_V": -0.355, "largest_force_left_eV_per_angstrom": 0.115, "dopants": {"Dy": {"effective_coordination_number": 5.71, "oxygen_bond_angstrom": 2.263, "share_of_its_oxygens_on_Si": 0.14, "share_of_its_oxygens_on_Hf": 0.67}, "Pa": {"effective_coordination_number": 5.09, "oxygen_bond_angstrom": 2.165, "share_of_its_oxygens_on_Si": 0.26, "share_of_its_oxygens_on_Hf": 0.53}}, "Si_O_Si_bridges": 45, "oxygens_on_one_Si": 6, "O_O_bonds": 0}, "structure_from_the_learned_potentials": {"cell_angstrom": [10.5, 10.5, 29.0], "elements": "O O O O O O O O O Si O O Si Si O Si Si Si O O O O O O O Si O O O O O Si O O O O O O O O O O Si Si Si O Si O O O Si O O O Si Si O O Si Si Si O Si O Si Si O O Si O Si Si O Hf O O Hf Hf Hf O O Hf Hf O O O O Hf O O O O Hf Hf Hf Hf Hf O O O O Hf Hf O O O Hf O Hf O O O Hf Hf O O Hf O O Hf O Hf O O O Hf Hf O O O O O O Hf O O O O O O O O O O O O Pa O O O O Dy Pa Dy O O O O O O O O O Dy O Pa Dy Pa", "tags": "011011101101010001010010001001110010000111001101111111010001000001001111211122121221111211221111112221122222122211212222221212211111221222121111111111111111111111111111", "positions_angstrom": [[2.528, 2.356, 7.712], [2.69, 8.09, 11.057], [9.58, 0.301, 10.61], [9.384, 2.866, 5.439], [2.512, 2.736, 12.219], [0.278, 4.252, 12.017], [9.504, 10.086, 13.183], [5.701, 1.542, 8.097], [3.905, 2.215, 10.021], [1.687, 7.55, 9.88], [9.777, 0.232, 5.709], [1.348, 6.039, 10.304], [1.121, 2.605, 8.486], [9.503, 0.834, 12.153], [4.651, 5.591, 5.169], [5.046, 5.304, 8.324], [5.757, 1.38, 6.484], [9.616, 9.416, 9.766], [10.267, 6.33, 7.525], [5.188, 5.868, 14.243], [6.161, 8.542, 7.827], [0.676, 4.146, 8.329], [4.48, 9.423, 12.352], [8.3, 8.687, 6.157], [2.06, 7.514, 8.31], [2.782, 2.344, 6.093], [2.636, 0.224, 11.097], [6.246, 7.569, 5.384], [6.214, 5.723, 7.292], [8.62, 8.375, 10.485], [0.546, 8.696, 10.054], [0.013, 5.55, 11.111], [2.756, 3.814, 5.405], [6.211, 10.37, 6.01], [6.333, 1.919, 10.668], [10.495, 1.789, 7.644], [9.468, 9.701, 8.163], [2.093, 6.323, 6.0], [4.251, 1.66, 5.871], [4.419, 9.331, 9.618], [1.289, 2.151, 9.997], [6.253, 7.701, 10.452], [6.706, 8.83, 6.33], [8.045, 3.649, 6.026], [3.615, 9.442, 11.029], [6.334, 3.478, 12.872], [3.29, 5.213, 5.988], [7.07, 9.227, 12.403], [8.244, 1.794, 12.389], [4.591, 6.686, 9.024], [2.617, 1.833, 10.881], [5.56, 4.032, 9.185], [5.954, 0.923, 13.265], [10.262, 6.774, 12.145], [1.117, 7.121, 7.039], [6.663, 2.04, 12.263], [1.428, 1.684, 5.444], [7.371, 4.934, 5.197], [9.78, 4.975, 8.291], [1.04, 3.106, 12.88], [6.162, 5.963, 5.686], [6.855, 2.518, 6.049], [9.676, 9.382, 6.593], [8.59, 4.231, 7.466], [10.389, 1.69, 6.013], [5.392, 8.091, 9.178], [3.717, 4.89, 7.518], [0.492, 8.458, 6.347], [5.79, 9.758, 13.247], [9.43, 5.27, 9.878], [5.39, 2.424, 9.45], [7.431, 7.919, 11.516], [3.565, 9.149, 23.831], [3.594, 4.529, 18.086], [0.196, 2.775, 19.654], [7.557, 6.603, 12.438], [1.816, 2.749, 23.4], [1.817, 7.998, 23.398], [1.926, 7.602, 16.316], [7.068, 6.708, 23.767], [3.498, 2.942, 19.658], [3.565, 5.334, 22.3], [5.316, 7.997, 23.399], [0.265, 0.239, 20.211], [8.863, 8.527, 17.422], [8.409, 5.787, 17.946], [1.688, 4.972, 18.512], [0.07, 0.084, 22.3], [9.102, 0.395, 18.303], [3.627, 5.863, 19.969], [0.064, 3.899, 23.824], [5.315, 9.464, 22.011], [1.837, 1.746, 19.751], [5.291, 1.794, 19.584], [5.575, 6.786, 19.684], [0.139, 9.564, 18.495], [7.07, 4.176, 17.823], [7.073, 5.479, 20.208], [0.067, 6.71, 23.767], [3.568, 1.459, 23.773], [1.817, 4.213, 22.009], [9.046, 6.871, 16.246], [3.608, 9.642, 18.306], [8.818, 9.468, 22.007], [1.818, 1.486, 21.819], [8.82, 6.739, 21.813], [8.816, 2.747, 23.393], [0.067, 9.151, 23.824], [8.927, 1.881, 19.6], [7.063, 3.897, 23.82], [5.313, 1.485, 21.813], [7.067, 1.458, 23.764], [8.77, 6.708, 19.716], [1.564, 6.536, 19.696], [5.316, 6.736, 21.815], [8.993, 3.195, 17.718], [5.314, 2.748, 23.394], [8.816, 4.216, 22.006], [8.822, 1.488, 21.811], [0.066, 5.333, 22.298], [1.819, 6.735, 21.815], [7.066, 0.081, 22.298], [7.298, 0.28, 16.281], [3.566, 3.9, 23.826], [10.388, 7.941, 19.635], [7.065, 5.333, 22.298], [3.566, 0.082, 22.304], [10.409, 5.52, 20.266], [3.619, 0.271, 20.143], [3.389, 9.081, 16.384], [2.128, 8.192, 18.576], [1.179, 3.362, 14.459], [1.819, 9.462, 22.007], [8.818, 8.0, 23.395], [7.235, 8.012, 19.773], [3.566, 6.708, 23.77], [0.067, 1.458, 23.77], [5.314, 4.214, 22.004], [5.121, 8.286, 18.341], [7.067, 9.149, 23.824], [5.166, 3.051, 17.758], [10.41, 1.485, 15.887], [0.431, 6.304, 16.771], [1.558, 10.074, 14.025], [0.266, 1.716, 12.588], [9.655, 8.03, 14.707], [1.899, 1.045, 15.662], [1.9, 0.463, 18.118], [5.665, 9.129, 14.683], [5.508, 5.564, 18.066], [1.93, 7.354, 14.35], [9.169, 10.135, 15.544], [0.174, 3.933, 16.573], [5.063, 7.392, 15.845], [7.14, 6.714, 15.659], [3.312, 6.153, 16.715], [2.084, 3.015, 17.005], [0.667, 9.356, 16.525], [6.805, 3.712, 15.845], [7.095, 2.867, 19.423], [5.154, 0.504, 17.999], [3.758, 1.322, 15.21], [6.977, 0.448, 20.126], [7.099, 9.717, 18.303], [9.249, 4.903, 15.317], [7.021, 5.174, 14.064], [5.759, 1.676, 15.951], [0.641, 8.44, 13.16]]}, "structure_after_r2SCAN": {"cell_angstrom": [10.5, 10.5, 29.0], "elements": "O O O O O O O O O Si O O Si Si O Si Si Si O O O O O O O Si O O O O O Si O O O O O O O O O O Si Si Si O Si O O O Si O O O Si Si O O Si Si Si O Si O Si Si O O Si O Si Si O Hf O O Hf Hf Hf O O Hf Hf O O O O Hf O O O O Hf Hf Hf Hf Hf O O O O Hf Hf O O O Hf O Hf O O O Hf Hf O O Hf O O Hf O Hf O O O Hf Hf O O O O O O Hf O O O O O O O O O O O O Pa O O O O Dy Pa Dy O O O O O O O O O Dy O Pa Dy Pa", "tags": "011011101101010001010010001001110010000111001101111111010001000001001111211122121221111211221111112221122222122211212222221212211111221222121111111111111111111111111111", "positions_angstrom": [[2.528, 2.356, 7.712], [2.718, 8.132, 11.056], [9.656, 0.365, 10.54], [9.384, 2.866, 5.439], [2.595, 2.835, 12.144], [0.322, 4.301, 12.002], [9.546, 10.211, 13.074], [5.701, 1.542, 8.097], [3.924, 2.22, 9.979], [1.718, 7.574, 9.878], [9.777, 0.232, 5.709], [1.375, 6.066, 10.297], [1.121, 2.605, 8.486], [9.598, 0.958, 12.06], [4.651, 5.591, 5.169], [5.046, 5.304, 8.324], [5.757, 1.38, 6.484], [9.652, 9.45, 9.749], [10.267, 6.33, 7.525], [5.313, 5.809, 14.129], [6.161, 8.542, 7.827], [0.676, 4.146, 8.329], [4.617, 9.504, 12.23], [8.3, 8.687, 6.157], [2.06, 7.514, 8.31], [2.782, 2.344, 6.093], [2.66, 0.26, 11.098], [6.246, 7.569, 5.384], [6.214, 5.723, 7.292], [8.649, 8.405, 10.432], [0.581, 8.729, 10.053], [0.03, 5.58, 11.083], [2.756, 3.814, 5.405], [6.211, 10.37, 6.01], [6.366, 1.856, 10.605], [10.495, 1.789, 7.644], [9.468, 9.701, 8.163], [2.093, 6.323, 6.0], [4.251, 1.66, 5.871], [4.369, 9.343, 9.538], [1.298, 2.153, 9.993], [6.251, 7.788, 10.423], [6.706, 8.83, 6.33], [8.045, 3.649, 6.026], [3.647, 9.49, 10.988], [6.307, 3.433, 12.785], [3.29, 5.213, 5.988], [7.186, 9.106, 12.439], [8.36, 1.964, 12.233], [4.593, 6.683, 9.033], [2.646, 1.866, 10.854], [5.579, 4.037, 9.181], [6.184, 0.872, 13.197], [10.23, 6.821, 12.069], [1.117, 7.121, 7.039], [6.749, 2.033, 12.171], [1.428, 1.684, 5.444], [7.371, 4.934, 5.197], [9.78, 4.975, 8.291], [1.151, 3.191, 12.854], [6.162, 5.963, 5.686], [6.855, 2.518, 6.049], [9.676, 9.382, 6.593], [8.59, 4.231, 7.466], [10.389, 1.69, 6.013], [5.368, 8.107, 9.155], [3.717, 4.89, 7.518], [0.492, 8.458, 6.347], [5.902, 9.725, 13.194], [9.437, 5.268, 9.874], [5.408, 2.429, 9.432], [7.476, 7.876, 11.439], [3.67, 9.196, 23.421], [3.736, 4.484, 17.735], [0.355, 2.781, 18.874], [7.606, 6.484, 12.23], [1.921, 2.795, 22.99], [1.922, 8.044, 22.988], [2.043, 7.69, 16.088], [7.173, 6.755, 23.357], [3.68, 2.994, 19.369], [3.67, 5.38, 21.89], [5.421, 8.043, 22.989], [0.314, 0.419, 19.822], [9.005, 8.319, 17.49], [8.622, 5.696, 17.677], [1.808, 4.806, 18.164], [0.175, 0.13, 21.89], [9.216, 0.311, 17.892], [3.713, 5.86, 19.565], [0.169, 3.945, 23.414], [5.42, 9.51, 21.601], [2.023, 1.835, 19.336], [5.456, 1.816, 19.255], [5.656, 6.786, 19.306], [0.304, 9.542, 18.284], [7.214, 4.211, 17.678], [7.163, 5.49, 19.753], [0.172, 6.756, 23.357], [3.672, 1.505, 23.363], [1.922, 4.259, 21.599], [9.264, 6.849, 16.048], [3.767, 9.682, 18.027], [8.923, 9.514, 21.597], [1.923, 1.533, 21.409], [8.924, 6.785, 21.402], [8.921, 2.793, 22.983], [0.172, 9.197, 23.414], [9.065, 1.828, 19.165], [7.168, 3.944, 23.41], [5.418, 1.531, 21.403], [7.172, 1.504, 23.354], [8.9, 6.887, 19.303], [1.634, 6.513, 19.235], [5.421, 6.782, 21.405], [8.934, 3.051, 17.376], [5.419, 2.794, 22.984], [8.92, 4.262, 21.595], [8.927, 1.534, 21.401], [0.171, 5.379, 21.888], [1.924, 6.781, 21.405], [7.171, 0.128, 21.888], [7.431, 0.251, 15.952], [3.671, 3.946, 23.416], [10.597, 8.025, 19.544], [7.17, 5.379, 21.888], [3.671, 0.128, 21.894], [10.488, 5.541, 19.836], [3.749, 0.337, 19.778], [3.405, 9.24, 16.1], [2.29, 8.283, 18.342], [1.35, 3.425, 14.418], [1.924, 9.508, 21.597], [8.922, 8.046, 22.985], [7.254, 8.036, 19.503], [3.671, 6.754, 23.36], [0.172, 1.504, 23.36], [5.419, 4.26, 21.594], [5.24, 8.294, 17.956], [7.172, 9.195, 23.414], [5.365, 3.081, 17.503], [10.695, 1.622, 15.84], [0.603, 6.58, 16.978], [1.607, 10.093, 13.856], [0.366, 1.799, 12.556], [9.734, 8.169, 14.592], [2.184, 0.99, 15.475], [2.068, 0.465, 17.828], [5.66, 9.106, 14.612], [5.624, 5.63, 17.616], [1.885, 7.348, 14.146], [9.39, 10.345, 15.38], [0.342, 3.813, 16.593], [5.234, 7.295, 15.724], [7.352, 6.688, 15.416], [3.363, 6.208, 16.479], [2.448, 2.921, 16.791], [0.741, 9.409, 16.317], [6.975, 3.753, 15.597], [7.239, 2.885, 19.242], [5.3, 0.534, 17.642], [3.966, 1.419, 14.856], [7.115, 0.444, 19.723], [7.2, 9.678, 17.963], [9.631, 4.967, 15.26], [7.125, 5.11, 13.903], [5.941, 1.718, 15.674], [0.638, 8.506, 13.008]]}, "notes_on_the_results": {"known_limit": "Where our DFT code holds a lanthanide's 4f shell in the core, it uses pslibrary's PAW files with an added f projector. That projector was set by agreement with VASP, so a repeat in VASP isn't wholly independent. "}, "run_times": ["melt and quench of 2 cells with the learned potential PET-MAD, 64 runs (168 atoms): 2,068 to 5,717 s each on 4 vCPUs (AMD EPYC, Intel Xeon).", "r²SCAN relaxation in our DFT code, 128 runs (168 atoms): 324 to 1,745 s each on 16 vCPUs (AMD EPYC, Intel Xeon).", "HSE06 single point in our DFT code, 4 runs (168 atoms): 558 to 1,203 s each on 16 vCPUs (AMD EPYC, Intel Xeon)."]}